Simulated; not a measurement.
{"material": "amorphous Sb₂₃As₇Ge₇Te₆₃", "nominal_atomic_percent": {"As": 7.0, "Ge": 7.0, "Sb": 23.0, "Te": 63.0}, "how_its_cells_were_made": "A learned potential (a NEP) cooled 6 melts of about 100 atoms (starting temperature 1200 K) at 0.7 to 2.1 K/ps, under 0.3 GPa, and another, PET-MAD, annealed them. VASP, in r²SCAN+rVV10 without spin, then relaxed each glass's atoms and volume at 0 K. The melts were cooled under a load, which was chosen to bring six trial glasses near their measured densities. So fast a quench leaves more disorder than a real glass has, and the composition may really crystallise or unmix.", "cells": 6, "density": {"method": "The volume that VASP's r²SCAN+rVV10 gave after the learned potential's quench.", "known_error": "It was about 4% under the measured density in 32 chalcogenide glasses and films.", "g_per_cm3": 5.75}, "thermal_conductivity": {"method": "Calculated by the harmonic theory of Allen and Feldman, in r²SCAN+rVV10 without spin, by our plane-wave PAW DFT code. That relaxed each cell's atoms again at its volume, to 0.003 eV/Å, and found its force constants by perturbation theory, at 300 eV and Γ. They were interpolated to 4×4×4 wavevectors, with the long-ranged forces of the Born charges. Those forces are left out in cells 5 and 6, where the filled and empty levels at that k-point, which may be a defect's, lie within 0.5 eV, and the levels there are smeared by 0.05 eV. A mode's diffusivity sums its couplings to the others by the heat flux, and we gave that sum's delta function a Gaussian's standard deviation of 0.27 to 0.28 meV, which is four spacings of the lower half of the modes. The modes have Bose–Einstein statistics, and the structure is frozen at every temperature. Anharmonicity, the long free paths of sound waves, any electrons' heat and a film's interfaces are left out.", "known_error": "It usually reads low, and it failed its check on changes. For about 35 chalcogenide glasses and films at room temperature, it gave a median of about 0.75 of the measured value, and 0.6 to 1.15 for eight in ten. Most bulk selenides read about 0.7, as did Ge₂Sb₂Te₅, the best-measured film, while one laboratory's films and two Te-rich glasses mostly read high. It followed the changes among bulk Ge–Ga–Se glasses, but among like tellurides it did worse than assuming none. Other temperatures are unchecked, and many such glasses soften or crystallise below 600 K.", "numerical_tests": "In tests on about ten chalcogenide cells, another k-point moved the value at 300 K by up to 4%, and the recommended 500 eV by about 1% at most. Leaving out the Born charges' forces lowered it by 2 to 6%. VASP's force constants, with our own sum, gave 7% more in one cell. Twice the atoms moved GeSe₂'s by −1 ± 3%.", "cautions": ["Some of these results are doubtful; see the notes after them."], "at_300_k_w_per_m_k": 0.15, "its_standard_error_over_the_cells": 0.004, "by_cell_at_300_k_w_per_m_k": {"1": 0.166, "2": 0.161, "3": 0.142, "4": 0.14, "5": 0.149, "6": 0.143}, "thermal_diffusivity_at_300_k_mm2_per_s": 0.127, "by_temperature_w_per_m_k": {"100 K": 0.141, "150 K": 0.147, "200 K": 0.149, "250 K": 0.15, "300 K": 0.15, "400 K": 0.151, "500 K": 0.151, "600 K": 0.151}, "notes_on_the_results": {"cautions": ["In cell 5, some interpolated modes away from Γ are imaginary, and are left out."]}}, "minimum_thermal_conductivity": {"method": "Cahill and Pohl's formula, for comparison, with the speeds of sound from Voigt's averages of VASP's r²SCAN+rVV10 elastic constants. For those a learned potential proposed how the ions follow a strain.", "known_error": "It reads high. For about 35 chalcogenides, the value at 300 K was a median 1.3 times the measured one, and 1.1 to 2.1 for eight in ten. Such cells' Young's moduli average about 14% under the measured ones, so the speeds are probably a little low.", "longitudinal_and_transverse_speeds_km_per_s": [2.27, 1.2], "at_300_k_w_per_m_k": 0.24, "at_high_temperature_w_per_m_k": 0.25}, "thermodynamics": {"method": "Our harmonic sums over the same r²SCAN+rVV10 modes of our DFT code, at constant volume.", "known_error": "They weren't checked against measurements. They leave out anharmonicity, expansion, the glass transition and the configurational entropy.", "heat_capacity_j_per_g_k": {"100 K": 0.174, "150 K": 0.192, "200 K": 0.199, "250 K": 0.203, "300 K": 0.205, "400 K": 0.207, "500 K": 0.208, "600 K": 0.209}, "vibrational_entropy_at_300_k_j_per_k_and_mole_of_atoms": 49.4, "zero_point_energy_mev_per_atom": 18.0}, "vibrations": {"method": "Our sums over the same harmonic r²SCAN+rVV10 modes and Allen–Feldman diffusivities of our DFT code, with the cells pooled. A participation ratio is 1 where all atoms share a mode's energy equally.", "known_error": "They weren't checked against measurements. In four cells of various glasses, VASP's wavenumbers agreed within about 5 cm⁻¹ (root mean square). So small a cell describes the lowest band poorly, and overstates a localised mode's participation ratio.", "columns": ["per cent of the modes", "their mean diffusivity in mm²/s", "per cent of the conductivity at 300 K", "their mean participation ratio at Γ", "per cent of the infrared intensity at Γ, by the Born charges of cells 1, 2, 3 and 4"], "by_wavenumber_per_cm": {"0 to 20": [3.4, 0.496, 13.7, 0.41, 1.0], "20 to 40": [12.7, 0.269, 27.4, 0.49, 5.9], "40 to 60": [16.4, 0.182, 23.9, 0.48, 9.9], "60 to 80": [15.4, 0.129, 15.8, 0.43, 12.4], "80 to 100": [10.7, 0.082, 6.9, 0.31, 15.5], "100 to 120": [7.1, 0.064, 3.6, 0.19, 16.9], "120 to 140": [8.4, 0.064, 4.2, 0.22, 18.1], "140 to 160": [10.0, 0.043, 3.3, 0.19, 9.6], "160 to 180": [7.1, 0.018, 1.0, 0.11, 4.8], "180 to 200": [3.8, 0.007, 0.2, 0.05, 2.7], "200 to 220": [2.8, 0.003, 0.1, 0.04, 1.9], "220 to 240": [1.6, 0.001, 0.0, 0.03, 1.1], "240 to 260": [0.6, 0.0, 0.0, 0.02, 0.3]}}, "dielectric_response": {"method": "Perturbation theory in r²SCAN+rVV10 by our DFT code, on one shifted k-point, with the ions' part from the harmonic modes at Γ. One soft mode can dominate that part in a cell, so these are medians over cells 1, 2, 3 and 4.", "known_error": "These weren't checked against measurements, and defect levels in a quenched cell's gap can inflate them. In 99 chalcogenide cells the electronic constant was a median 6% above that of a method in VASP, and the static one 9%. In cells 1, 2, 3 and 4, the program warned that the k-points may be too few for this response.", "electronic_dielectric_constant": 21.0, "static_dielectric_constant": 50.9, "mean_born_charges_e": {"As": 0.89, "Ge": 2.24, "Sb": 3.6, "Te": -1.65}}, "notes_on_the_results": {"remarks": ["2 of the 6 melts showed Bragg peaks at first, and ended amorphous only when cooled again, faster."]}, "run_times": ["r²SCAN+rVV10 relaxation, perturbation theory with a field and Allen–Feldman sums in our DFT code, 4 runs (100 atoms): 3,345 to 3,713 s each on 16 vCPUs (AMD EPYC).", "r²SCAN+rVV10 relaxation, perturbation theory and Allen–Feldman sums in our DFT code, 2 runs (100 atoms): 3,678 to 4,819 s each on 16 vCPUs (AMD EPYC)."]}